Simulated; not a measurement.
{"formula": "CeBr4", "space_group": "C2/m", "property": "band gap", "method": {"name": "HSE06, without phonons or spin–orbit coupling, but for the values that name the coupling", "program": "dft", "known_error": "In our three tests on gaps that end in an empty f level, HSE06 without spin–orbit coupling lay 0 to 1.1 eV above the measured optical gap."}, "notes": ["HSE06's band edges were sought on its k-mesh, at points where the ground state's bands lie at or near their edges, and where its own levels pointed to a narrower gap. So a place that symmetry doesn't fix is usually taken from those bands, and is only rough.", "The change that spin–orbit coupling makes to the gap is from HSE06 made self-consistent with it.", "Coordinates of k are in the reciprocal axes of the conventional cell.", "The remaining notes are on the crystal's structure and ground state.", "r²SCAN leaves the 4f electron of trivalent Ce at the Fermi level, which can make an insulator a metal. A partly filled 4f shell has several states in r²SCAN, and a calculation can end in one that is up to 0.1 eV per atom above the lowest."], "caution": "The crystal's structure or ground state is in some doubt; see the notes after the results.", "structure": {"cell": {"a": 11.062, "b": 8.838, "c": 6.964, "beta": 96.61}, "sites": [["Ce", "4i", 0.1972, 0, 0.4394], ["Br", "4i", 0.0595, 0, 0.759], ["Br", "4i", 0.3359, 0, 0.1522], ["Br", "8j", 0.1341, 0.3074, 0.3257]], "relaxed_in": "r²SCAN+rVV10", "starting_structure": "a calculated one, made by putting other elements into a structure from the Materials Project or the Crystallography Open Database and relaxing it with the learned potential PET-OMat"}, "values": {"band_gap_eV": 2.04, "gap_type": "indirect, but nearly direct", "valence_top_at": "near k = (0.13, 0, 0.37)", "conduction_bottom_at": "zone-boundary point k = (1, 0, −0.5)", "least_direct_gap_eV": 2.05, "least_direct_gap_at": "near k = (0.13, 0, 0.37)", "band_gap_with_spin_orbit_eV": 1.88, "valence_top_with_spin_orbit_at": "Γ", "least_direct_gap_with_spin_orbit_eV": 1.9}, "ground_state": {"method": "r²SCAN+rVV10", "program": "dft", "energy_above_hull_meV_per_atom": 20, "band_gap_eV": 1.1, "magnetic_order": "none"}, "notes_on_the_results": {"notes": ["The remaining notes are on the crystal's structure and ground state.", "The crystal lies 20 meV per atom above another structure of this formula, one built by analogy with a form of ThBr₄, in space group I4_1/a.", "Its Ce comes out tetravalent, with no moment, which is doubtful in a compound without N, O, F or Cl: in our tests Ce was trivalent in all 30 such compounds that had a gap and a measured structure, though most of their formulas ask for that. So the real crystal, if it exists, may have moments on Ce, and then a narrower gap or none, whatever the method's usual error."]}, "run_times": {"this_property": ["HSE06 single point with band energies, 2 runs (10 atoms): 57 s (12 k-points, bands at 5 k-points) and 2.7 min (50 k-points, bands at 6 k-points) on 16 vCPUs (AMD EPYC).", "r²SCAN+SOC single point with band energies (10 atoms, 24 k-points, with a search for the band edges over many further k-points): 8 s on 16 vCPUs (AMD EPYC).", "HSE06+SOC single point with band energies (10 atoms, 12 k-points, bands at 4 k-points): 4.5 min on 16 vCPUs (Intel Xeon).", "r²SCAN single point, 2 runs (10 atoms): 10 s (30 k-points) and 28 s (147 k-points) on 4 vCPUs (Intel Xeon).", "r²SCAN single point with band energies (10 atoms, 30 k-points, bands at 77 k-points): 8 s on 16 vCPUs (Intel Xeon).", "r²SCAN single point with band energies, 2 runs (10 atoms, 30 k-points, bands at 30 k-points): 14 to 18 s each on 4 vCPUs (Intel Xeon).", "Together these used 2.3 vCPU-hours."]}}